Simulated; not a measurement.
{"formula": "BaLa2Te4", "space_group": "Cmcm", "property": "dielectric response", "method": {"name": "r²SCAN perturbation theory for the field, and r²SCAN+rVV10 finite displacements for the vibrations, at 0 K", "program": "dft", "known_error": "In our tests against measurements, in r²SCAN, electronic permittivities of main-group and closed-shell compounds were typically 4% too high (65 crystals)."}, "notes": ["In our tests on crystals that have gaps under 1.5 eV and no Pb or Bi, the electronic permittivity was up to 40% off.", "The indices and the reflectance, at normal incidence, hold well below the gap and above the vibrations, and the polarisability is by Clausius and Mossotti's relation. A single permittivity is a mean over directions, and the single index and the reflectance follow from the mean electronic permittivity. The principal indices are listed lowest first, and the birefringence is their spread.", "Tensors have x along a and y in the plane of a and b, and a Born tensor is that of the atom at its site's listed position, with a row for each direction of the field. An element's sites are numbered in the structure's order.", "The listed frequencies are harmonic, at Γ and transverse, with each degenerate set given once, and a negative one is imaginary. Stability away from Γ wasn't calculated.", "The values leave out spin–orbit coupling.", "The remaining notes are on the crystal's structure and ground state.", "Without spin–orbit coupling, a narrow gap in r²SCAN+rVV10 of a compound of Sb, Te, Hg or Tl can be too wide as well as too narrow.", "With spin–orbit coupling a gap in r²SCAN+rVV10 is usually too narrow, so it needn't be nearer the real one than the gap without."], "caution": "Some of these results are doubtful; see the notes after them.", "structure": {"cell": {"a": 4.644, "b": 15.161, "c": 15.645}, "sites": [["Ba", "4c", 0, 0.1117, 0.25], ["La", "8f", 0, 0.3654, 0.0671], ["Te", "4a", 0, 0, 0], ["Te", "4c", 0, 0.4468, 0.25], ["Te", "8f", 0, 0.2707, 0.6182]], "relaxed_in": "r²SCAN+rVV10", "starting_structure": "a calculated one from the Alexandria database"}, "values": {"static_permittivity": null, "electronic_permittivity": 7.14, "ionic_permittivity": null, "refractive_index": 2.67, "principal_refractive_indices": [2.655, 2.661, 2.701], "birefringence": 0.046, "reflectance_below_the_gap": 0.207, "electronic_polarisability_Å3_per_formula_unit": 44.2, "static_permittivity_tensor": null, "electronic_permittivity_tensor": [[7.29, 0, 0], [0, 7.08, 0], [0, 0, 7.05]], "born_charges_e": [{"site": "Ba", "mean": 2.75, "tensor": [[2.75, 0, 0], [0, 2.96, 0], [0, 0, 2.54]]}, {"site": "La", "mean": 4.05, "tensor": [[4.37, 0, 0], [0, 3.91, 0.4], [0, 0.5, 3.88]]}, {"site": "Te1", "mean": -2.84, "tensor": [[-3.71, 0, 0], [0, -3.0, 0.74], [0, 0.83, -1.81]]}, {"site": "Te2", "mean": -2.79, "tensor": [[-1.7, 0, 0], [0, -2.55, 0], [0, 0, -4.13]]}, {"site": "Te3", "mean": -2.61, "tensor": [[-3.04, 0, 0], [0, -2.62, -0.1], [0, -0.17, -2.18]]}], "infrared_active_frequencies_cm-1": [-11, 37, 46, 48, 59, 70, 79, 89, 102, 103, 105, 112, 114, 118, 119, 130, 141, 158], "permittivity_that_each_adds": null, "other_optical_frequencies_cm-1": [29, 38, 44, 52, 56, 64, 66, 75, 90, 91, 99, 99, 102, 107, 107, 110, 113, 129, 138, 147, 161], "highest_polar_longitudinal_frequency_cm-1": 176}, "ground_state": {"method": "r²SCAN+rVV10", "program": "dft", "energy_above_hull_meV_per_atom": 46, "magnetic_order": "none"}, "notes_on_the_results": {"notes": ["The least direct gap is only 1.29 eV in r²SCAN+rVV10, whose gaps are usually too narrow, so the electronic permittivity and the figures that grow with it may be too large. In our tests r²SCAN's ε∞ was 7% above measurement in GaAs, but 29% in Cu₂O, whose band edge has d states.", "The static permittivity is too unsure to count as a result. A polar vibration, at 11i cm⁻¹, is too near zero to tell whether the crystal would distort, since for such a vibration a real frequency under 20 cm⁻¹ can't be told from an imaginary one. From the electrons and the real vibrations alone, the static permittivity would be 16.3 along a, 15.5 along b and 14.2 along c, with a mean of 15.3. That leaves out a polar vibration that came out imaginary or at zero, so a real crystal's value may be far higher for a field along that vibration's dipole.", "The lowest optical vibration's kinetic energy is 62% Te, 19% La and 19% Ba, and the highest one's 60% Te and 37% La.", "By site, the lowest vibration's kinetic energy is 41% Te1, 20% Te3, 19% La and 19% Ba.", "The structure's symmetry forbids piezoelectricity.", "The remaining notes are on the crystal's structure and ground state.", "The crystal lies 46 meV per atom above another structure of this formula, one built by analogy in space group I-42d."]}, "run_times": {"this_property": ["r²SCAN+rVV10 finite-difference Γ-point phonons with their ground state, 2 runs (14 atoms): 2.5 min (48 k-points) and 4.0 min (192 k-points) on 16 vCPUs.", "r²SCAN DFPT permittivity and Born charges with their ground state (14 atoms, 48 k-points, further k-points of its own for the field's response): 1.9 min on 16 vCPUs (Intel Xeon).", "Together these used 2.2 vCPU-hours."]}}